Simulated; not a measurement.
{"property": "adsorption energy", "adsorbate": "H2", "adsorbate_name": "hydrogen", "adsorbate_formula": "H2", "surface": "bare W(110)", "series": ["Adsorption of light diatomic gases on bare W(110), changing the molecule", "Adsorption of H2 on the close-packed faces of bare metals, changing the metal", "Adsorption of H2 on the metals, nitrides and oxides that meet in selective deposition, changing the surface"], "definition": "The energy of the slab with one adsorbate, less those of the relaxed clean slab and the free adsorbate, so that a negative one means binding. It has no zero-point, thermal or spin–orbit term.", "method": "Plane-wave PAW DFT, with a dipole correction and Gaussian smearing of 0.2 eV, extrapolated to none. r²SCAN+rVV10 relaxed the slabs at a cutoff of 570 eV with a Γ-centred 3×3 mesh. rev-vdW-DF2, vdW-DF2 and RPBE each relaxed the lowest structure and its references again, with no search of its own (so a looser form may be lower in it) and with the slab scaled to its own lattice, at 510 eV (570 for vdW-DF2). The free adsorbate is in a box, at Γ with 0.01 eV of smearing. The DFT code's cutoffs are the middle of a smooth edge, and its single points have its search for lower electronic states. The slab's runs have no spin.", "slab": "The slab was cut from the bulk crystal, with 4 atomic layers. The lowest 2 are held at the bulk's places. Its cell has 64 W, and one adsorbate on one side, which is 0.88 per nm².", "search": "The learned potential PET-MAD with D3 and another learned potential proposed poses from 208 starts and 24 further moves. DFT took a few steps in 6 trials, and went on to relax 4. The search was for the whole molecule, and didn't look for its reactions, whose products may lie much lower. Starts were put in contact, so a barrier may lie between the gas and a structure here.", "known_errors": "Against 16 measured energies of NH₃ and small organic molecules on Cu, Ag, Au and Pt, r²SCAN+rVV10 failed our check. It missed them by 0.22 eV on average (31% of their mean), always binding too strongly, and changes between like cases by 0.22 eV (42%). The other methods' errors in the energies were 11% in rev-vdW-DF2, 34% in vdW-DF2 and 55% in RPBE (4 cases). Against the RPA on its own structures, on Cu, Ru, Mo and TiN, r²SCAN+rVV10 bound molecules more strongly by 0.42 eV on average (44%, in 38 cases), and atoms and radicals by 0.45 eV (12%, in 17). rev-vdW-DF2 did so by 21% and 13%. In 70 random cases, two searches that were at least as thorough as this one differed by over 0.05 eV in five (by up to 1.2 eV, or about 50%), and in a sixth only one of them found a minimum with the molecule whole. So a lower structure is missed in a few per cent or more. In 25 cases, 1.3 to 2 times the area moved the energy by 0.02 eV on average (1%), and 0.19 at most. On ten metallic faces two more held layers moved CO's and O's energies by 0.06 eV on average (2%), and by 0.13 at most.", "doubts": ["Some of these results are doubtful; see the notes after them."], "adsorption_energy_eV": {"r²SCAN+rVV10": -0.57, "rev-vdW-DF2": -0.43, "vdW-DF2": -0.11, "RPBE": -0.26}, "agreement": "The 4 functionals agree on the sign. They span 0.46 eV, or 81% of r²SCAN+rVV10's value.", "lower_product_from_another_start": {"about": "So in r²SCAN+rVV10 the whole adsorbate is at best metastable. The barrier to this wasn't calculated and may be high, and other products may lie lower.", "binding": "It is split into 2 × H (bonded to the surface's W). Within the adsorbate 1 H–H bond opened.", "energy_from_the_same_zero_eV": {"r²SCAN+rVV10": -1.66, "rev-vdW-DF2": -1.4, "vdW-DF2": -1.0, "RPBE": -1.28}}, "in_r²SCAN+rVV10": {"geometry": {"about": "A bond here is a distance within 0.4 Å of the sum of two covalent radii, or 0.3 Å with H.", "binding": "2 of its H are each bonded to 1 W of the surface.", "bonds_to_the_surface": {"adsorbate H to surface W": {"ang": [1.86, 1.86], "bond_index_ICOBI": [0.25, 0.25]}}, "height_of_its_lowest_H_over_the_outermost_W_ang": 1.87, "its_most_changed_bonds_free_and_adsorbed_ang": {"H–H": [[0.741, 0.896]]}, "largest_move_in_the_slab_but_for_H_ang": {"W": 0.06}, "shortest_distance_to_its_periodic_images_ang": 10.23}, "parts_of_the_energy_eV": {"straining_the_slab": 0.05, "straining_the_adsorbate": 0.32, "joining_the_two_in_those_shapes": -0.94}, "rVV10's_term_within_the_whole_eV": -0.07, "bader_charges_e": {"net_on_the_adsorbate's_atoms": -0.19, "at_its_closest_bonds_before_and_after": {"adsorbate H": [0.0, -0.09], "surface W": [-0.06, 0.12]}}, "dipole_of_the_free_adsorbate_debye": 0.0, "work_function_clean_and_covered_eV": [4.99, 4.82], "d_band_centre_of_the_clean_site_from_the_fermi_level_eV": {"W": 0.0}, "vibrations": {"about": "Harmonic and unscaled. The slab is fixed. Modes against the surface are rough, and those under 100 cm⁻¹ aren't listed.", "free_per_cm": [4434], "adsorbed_per_cm": [2310, 1707, 908, 305, 254, 238], "change_of_zero_point_energy_on_adsorption_eV": 0.08}, "other_relaxed_structures": [{"binding": "No atom of it is within bonding distance of the surface, and it has no ordinary hydrogen bond.", "energy_from_the_same_zero_eV": -0.04}], "structure": {"about": "In Å, from the slab's nearest atom, with z along the outward normal.", "cell_ang": [[10.951, 0.0, 0.0], [-3.65, 10.325, 0.0], [0.0, 0.0, 24.0]], "adsorbate": ["H 0.36 -0.26 1.81", "H -0.37 0.26 1.81"], "nearest_atoms_of_the_slab": ["W 0.00 0.00 0.00", "W -0.92 2.59 -0.06", "W -2.75 0.00 -0.06", "W 0.92 -2.59 -0.06", "W 2.75 0.00 -0.06", "W 1.83 2.58 -0.07", "W -1.83 -2.58 -0.07", "W 0.92 1.30 -2.24", "W -0.92 -1.30 -2.24", "W -1.82 1.29 -2.22"]}}, "as_the_other_functionals_relaxed_it": {"rev-vdW-DF2": {"lattice_longer_by_percent": 0.3, "bond_from_its_H_to_W_ang": 1.9}, "vdW-DF2": {"lattice_longer_by_percent": 2.7, "bond_from_its_H_to_W_ang": 2.01}, "RPBE": {"lattice_longer_by_percent": 1.1, "bond_from_its_H_to_W_ang": 1.89}}, "orbital_levels_from_the_vacuum_eV": {"about": "An empty level within 1.2 eV of the vacuum is left out.", "r²SCAN+rVV10": {"free_adsorbate": {"highest_filled": -10.78}}}, "notes_on_the_results": {"doubts": ["It counts as whole, but has 1 H–H bond stretched by over 18%, and so has gone part of the way to a reaction."]}, "runs_below": "They are those on the slab with its adsorbate, and any that ran out of memory. The references' had like inputs, and are left out with their warnings. The first steps were stopped after six on purpose, which the DFT code can call a failure.", "run_times": ["relaxations with a learned potential, and not DFT (66 atoms): 12 s on one shared H100.", "search for poses with the learned potential PET-MAD-S 1.6.0 and D3 (66 atoms): 300 s on 16 vCPUs (AMD EPYC).", "r²SCAN+rVV10 first steps from several poses in the DFT code, 3 runs (66 atoms): 205 to 1,338 s each on 8 vCPUs (AMD EPYC).", "r²SCAN+rVV10 relaxation, 2 runs (66 atoms): 126 to 304 s each on 8 vCPUs (AMD EPYC).", "r²SCAN+rVV10 forces at displaced structures, for vibrations, in the DFT code (66 atoms): 2,348 s on 8 vCPUs (Intel Xeon).", "r²SCAN+rVV10 single point, 3 runs (66 atoms): 322 to 689 s each on 8 vCPUs (AMD EPYC).", "rev-vdW-DF2 relaxation, 2 runs (66 atoms): 182 to 234 s each on 8 vCPUs (AMD EPYC).", "rev-vdW-DF2 single point, 2 runs (66 atoms): 122 to 126 s each on 8 vCPUs (AMD EPYC).", "vdW-DF2 relaxation, 2 runs (66 atoms): 220 to 368 s each on 8 vCPUs (AMD EPYC).", "vdW-DF2 single point, 2 runs (66 atoms): 115 to 242 s each on 8 vCPUs (AMD EPYC, Intel Xeon).", "RPBE relaxation, 2 runs (66 atoms): 155 to 407 s each on 8 vCPUs (AMD EPYC).", "RPBE single point, 2 runs (66 atoms): 64 to 70 s each on 8 vCPUs (AMD EPYC)."]}